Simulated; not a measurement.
{"formula": "Y2Au6In", "space_group": "C2/m", "property": "Bader charges", "method": {"name": "r²SCAN, with Bader's analysis of the density", "program": "our DFT code", "known_error": "In our tests on over 100 crystals, our DFT code's and VASP's mean charges of an element differed by 0.01 e in the median, and by about 0.3 e at most, in perchlorates, where our DFT code's match a calculation with all the electrons."}, "notes": ["Sites are numbered by element in the order of the structure's list, and are given only where an element's atoms differ by 0.05 e or more.", "A Bader charge is not an oxidation state: in a salt it's usually smaller, and in an alloy it also counts how the atoms share the space.", "Our own script averages the atoms' charges, and gives any maximum of the density on a bond between two like atoms of a non-metal or metalloid to those atoms.", "Electrons between the atoms, as in an electride, count as an atom's unless the density has a maximum there.", "The values leave out spin–orbit coupling."], "structure": {"cell": {"a": 5.22, "b": 15.708, "c": 5.142, "beta": 119.62}, "sites": [["Y", "4g", 0, 0.1602, 0], ["Au", "4i", 0.3531, 0, 0.1809], ["Au", "8j", 0.1626, 0.33, 0.3264], ["In", "2c", 0, 0, 0.5]], "relaxed_in": "r²SCAN", "starting_structure": "a calculated one from the Alexandria database"}, "values": {"mean_charges_e": {"Y": 1.81, "Au": -0.71, "In": 0.65}, "charges_of_unlike_sites_e": {"Au1": -0.59, "Au2": -0.78}, "mean_basin_volumes_Å3": {"Y": 14.0, "Au": 22.8, "In": 18.2}}, "ground_state": {"method": "r²SCAN", "program": "our DFT code", "energy_above_hull_meV_per_atom": 61, "magnetic_order": "none"}, "run_times": {"this_property": ["Our DFT code, r²SCAN single point with Bader charges (9 atoms, 480 k-points): 26 s on 16 vCPUs (Intel Xeon)."]}}